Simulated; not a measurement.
{"formula": "Cu5Ag2", "space_group": "C2/m", "property": "relaxed structure and formation energy", "method": {"name": "r²SCAN", "program": "dft", "known_error": "On alloys and other crystals with few anions or none in our tests, it missed measured formation enthalpies by 0.05 eV per atom and volumes by 1.5% on average. Its competing phases and elements may have used any of our builds. Put on one zero, their energies agreed within 0.13 meV per atom in nine of ten, but about one magnetic run in fifty ended in another state."}, "notes": ["A learned potential took the relaxation's first steps, and DFT finished it. No distortion of lower symmetry was looked for, except any that an order of spins or orbitals brings, so the crystal may be unstable against one.", "The hull is built from a list of measured and predicted phases of these elements, in the same method. Most of those were relaxed by a learned potential and then loosely by DFT, which in a few left the potential's cell as it was.", "In our tests the cohesive energies of 22 transition metals missed by 0.4 eV per atom on average, and a compound carries its elements' errors in proportion.", "The states at the Fermi level are averaged over about 0.1 eV.", "A label such as Cu1 counts that element's sites, in the structure's order.", "The formation energy is relative to fcc Cu and fcc Ag.", "Our list of phases has no other structure of this formula, so none was compared."], "structure": {"cell": {"a": 10.724, "b": 2.716, "c": 6.597, "beta": 106.24}, "sites": [["Cu", "2a", 0, 0, 0], ["Cu", "4i", 0.2907, 0, 0.867], ["Cu", "4i", 0.4116, 0, 0.246], ["Ag", "4i", 0.1282, 0, 0.4287]], "relaxed_in": "r²SCAN", "before_relaxation": {"source": "a calculated one from the Open Quantum Materials Database", "space_group": "C2/m", "cell": {"a": 10.815, "b": 2.757, "c": 6.648, "beta": 106.31}, "sites": [["Cu", "2a", 0, 0, 0], ["Cu", "4i", 0.2904, 0, 0.8657], ["Cu", "4i", 0.4119, 0, 0.246], ["Ag", "4i", 0.1283, 0, 0.4298]]}}, "values": {"formation_energy_eV_per_atom": 0.085, "energy_above_hull_meV_per_atom": 85, "cohesive_energy_eV_per_atom": 3.52, "band_gap_eV": 0.0, "states_at_fermi_level_per_eV_per_atom": 0.28, "unenhanced_sommerfeld_coefficient_mJ_per_K2_per_mol_of_atoms": 0.67, "density_g_per_cm3": 9.61, "volume_Å3_per_atom": 13.17, "magnetic_order": "none", "dimensions_of_bonding": 3, "is_polar": false, "nearest_neighbours_Å": {"Cu–Cu": 2.47, "Cu–Ag": 2.67}, "neighbours": {"Cu1": "10 Cu (4 at 2.50, 4 at 2.56 and 2 at 2.72 Å) and 2 Ag at 2.78 Å [cuboctahedron]", "Cu2": "9 Cu at 2.47 to 2.72 Å and 3 Ag (2 at 2.71 and 1 at 2.93 Å) [cuboctahedron]", "Cu3": "7 Cu at 2.47 to 2.72 Å and 4 Ag at 2.67 Å", "Ag": "8 Cu at 2.67 to 2.93 Å and 5 Ag (2 at 2.72, 2 at 2.86 and 1 at 3.15 Å)"}, "lowest_mixture_of_other_formulas": [{"formula": "Cu", "share_of_atoms": 0.714}, {"formula": "Ag", "share_of_atoms": 0.286}], "energy_above_that_mixture_meV_per_atom": 85}, "notes_on_the_results": {"notes": ["No lower state came from starting with parallel spins."]}, "run_times": {"relaxation_and_ground_state": ["The learned potential PET-MAD, first guess at the structure, which DFT may not use (7 atoms): 15 s on 4 vCPUs (AMD EPYC).", "r²SCAN single point, 5 runs (7 atoms): from 15 s (120 k-points, spin-polarised) to 43 s (972 k-points) on 4 vCPUs (Intel Xeon), summing to 2.3 min.", "r²SCAN relaxation, 2 runs (7 atoms): 16 s (480 k-points, 6 steps) and 23 s (972 k-points, 4 steps) on 16 vCPUs (Intel Xeon).", "r²SCAN single point with band energies (7 atoms, 480 k-points, bands at 614 k-points): 23 s on 16 vCPUs (Intel Xeon).", "Together these used 27 vCPU-minutes."]}}